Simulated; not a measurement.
{"formula": "Rb2SrThS4", "space_group": "P2/m", "property": "spin–orbit splittings at the band edges", "method": {"name": "r²SCAN with spin–orbit coupling", "program": "dft", "known_error": "In our tests on 11 semiconductors with no atom heavier than tellurium, r²SCAN's split-off energies were typically 5% under the measured ones (in Carrier and Wei, arXiv:cond-mat/0403409), while its gaps are usually too narrow, and its spin splittings have had only one test against measurement (Sakano et al., arXiv:1205.3005)."}, "notes": ["The bands, and so the gap, were made self-consistent with spin–orbit coupling, with no atom moved.", "The crystal has an inversion, which with time reversal keeps every level twofold, so no band's spins are split.", "Coordinates of k are in the reciprocal axes of the conventional cell.", "The remaining notes are on the crystal's structure and ground state.", "The gap in r²SCAN+rVV10 is typically 20 to 30% too narrow, by our tests."], "values": {"r²SCAN_gap_without_the_coupling_eV": 2.72, "r²SCAN_gap_with_the_coupling_eV": 2.71, "valence_top_at": "zone-boundary point k = (0.5, 0, −0.5)", "conduction_bottom_at": "Γ", "valence_spin_splitting_meV": 0, "valence_spin_splitting_coefficient_α_eV_Å": 0, "conduction_spin_splitting_meV": 0, "conduction_spin_splitting_coefficient_α_eV_Å": 0}, "structure": {"cell": {"a": 7.405, "b": 4.277, "c": 7.987, "beta": 107.87}, "sites": [["Rb", "1a", 0, 0, 0], ["Rb", "1e", 0.5, 0.5, 0], ["Sr", "1f", 0, 0.5, 0.5], ["Th", "1g", 0.5, 0, 0.5], ["S", "2m", 0.2556, 0, 0.701], ["S", "2n", 0.2831, 0.5, 0.3007]], "relaxed_in": "r²SCAN+rVV10", "starting_structure": "a calculated one from the Alexandria database"}, "ground_state": {"method": "r²SCAN+rVV10", "program": "dft", "energy_above_hull_meV_per_atom": 1, "magnetic_order": "none"}, "notes_on_the_results": {"notes": ["Without the coupling, neither edge is a threefold level that lies clear of the other bands, so no split-off energy is given."]}, "run_times": {"this_property": ["r²SCAN single point, 2 runs (8 atoms): 8 s (36 k-points) and 12 s (168 k-points) on 4 vCPUs.", "r²SCAN single point with band energies, 2 runs (8 atoms, 36 k-points): 12 s (bands at 30 k-points) and 15 s (bands at 108 k-points) on 4 vCPUs (AMD EPYC).", "r²SCAN+SOC single point with band energies (8 atoms, 36 k-points, with a search for the band edges over many further k-points): 10 s on 16 vCPUs (AMD EPYC).", "Together these used 5.8 vCPU-minutes."]}}